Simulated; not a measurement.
{"formula": "La2Pt3Ga4Al", "space_group": "P-4m2", "property": "optical response and colour of a metal", "method": {"name": "r²SCAN", "program": "dft", "known_error": "In our tests on 21 metals, its reflectance near 633 nm missed the measured one by 4 percentage points in the median, but by 19 to 28 in copper, TiN and AuAl₂, and in an earlier test by 38 in VN."}, "notes": ["The spectrum is that of independent particles, without local fields or spin–orbit coupling. The free electrons' damping isn't calculated, but taken as 0.1 eV. The transitions between bands are smeared by 0.1 eV, and their lifetimes, which would smooth peaks and dips, are left out.", "A reflectance is a flat surface's at normal incidence, and the colour is that of its mirror reflection in daylight. They and ε are means over polarisations. The film is free-standing and has that mean ε, and the sunlight is AM1.5G. The sphere is far smaller than the wavelength, and a value for a range is a mean over photon energy.", "r²SCAN misplaces the f levels of La, so the transitions from or to them are unreliable.", "The lowest plasmon is taken as the first energy at which ε₁ rises through zero with an ε₂ under 2, or under 5 if that zero is sharp. The strongest peak of energy loss can lie far higher. Over 8 eV ε₁ often grazes zero, so the plasmon can be many eV wide, and another zero could have counted. Its energy hasn't been tested against measurement."], "structure": {"cell": {"a": 4.287, "c": 10.708}, "sites": [["La", "2g", 0, 0.5, 0.2557], ["Pt", "1a", 0, 0, 0], ["Pt", "2g", 0, 0.5, 0.6284], ["Ga", "1c", 0.5, 0.5, 0.5], ["Ga", "1d", 0, 0, 0.5], ["Ga", "2g", 0, 0.5, 0.8627], ["Al", "1b", 0.5, 0.5, 0]], "relaxed_in": "r²SCAN", "starting_structure": "a calculated one from the Alexandria database"}, "values": {"unscreened_plasma_energy_of_free_electrons_eV": 4.37, "least_unscreened_plasma_energy_over_polarisations_eV": 2.69, "polarisation_of_plasmon_and_onset": "across c", "lowest_plasmon_eV": 13.83, "interband_onset_eV": null, "reflectance_percent": {"450 nm": 49, "550 nm": 50, "633 nm": 56, "650 nm": 57}, "permittivity_at_633_nm": {"ε1": -4.3, "ε2": 15}, "interband_ε2": {"0.5 eV": 60, "0.75 eV": 40, "1 eV": 29, "1.25 eV": 22, "1.5 eV": 24, "2 eV": 14, "3 eV": 9.0, "5 eV": 8.9}, "plasmonic_quality_−ε1/ε2_at_633_nm": 0.29, "colour_CIELAB": {"L*": 77, "a*": 2, "b*": 3, "C*": 3}, "sunlight_absorbed_by_an_opaque_piece_percent": 40, "daylight_through_a_10_nm_film_percent": 30, "width_of_hyperbolic_range_eV": 0.0, "absorption_of_a_small_sphere_in_water_um2_per_um3": {"400 to 700 nm": 21, "700 to 1350 nm": 5.8}, "mean_interband_ε2_from_800_to_2500_nm": 32}, "ground_state": {"method": "r²SCAN", "program": "dft", "energy_above_hull_meV_per_atom": 51, "magnetic_order": "none"}, "notes_on_the_results": {"notes": ["The free electrons' plasma energy is 4.37 eV (5.0 across c and 2.7 along c). The plasmon is given for light polarised across c, where the crystal conducts best. That polarisation's ε₁ first rises through zero at 3.29 eV, but with an ε₂ of 9.0 that is too damped to count as a plasmon. The lowest zero that is sharp, or has little loss, is the plasmon at 13.83 eV.", "For light polarised across c, the ε₂ of the transitions between bands is already over 1 at 0.3 eV, the lowest energy that is looked at, so no onset is given. A clear window, in which it stays under 1 just above the plasmon, is looked for only where the plasmon lies under 5 eV.", "At 633 nm, depending on the polarisation, it reflects 53% across c and 61% along c, a contrast of 9 points by the unrounded values.", "The absorption of a small sphere of it in water has no strong, clear peak between 0.5 and 5 eV, but rises to 57 μm² per μm³ by 5 eV. The sphere's plasmon needs ε₁ near −3.5 and a small ε₂.", "From 0.93 eV to 1.34 eV, ε₁ is negative for one polarisation and positive for another, and that is the widest of several such stretches. But to count as hyperbolic it has to be larger in size than ε₂ in both, and no such range is 0.05 eV wide. Within that stretch it comes nearest at 1.24 eV, where ε is −13 + 17i across c and 3.8 + 35i along c."]}, "run_times": {"this_property": ["r²SCAN single point with independent-particle optics (10 atoms, 294 k-points, 147-point k-mesh for the optics, 165 bands, k·p interpolation between the k-points): 1.9 min on 4 vCPUs (AMD EPYC)."]}}